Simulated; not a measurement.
{"formula": "BaTiF6", "space_group": "Fm-3m", "property": "band gap under pressure", "method": {"name": "r²SCAN, from cells of slightly less and more volume with the shape and atoms relaxed, at 0 K", "program": "dft", "known_error": "In our tests of r²SCAN on nine mostly stiff crystals without moments, the gap's dE/d ln V was on average 1.0 eV from the measured one and its dE/dP 7 meV per GPa, though a soft crystal's error per GPa can be many times that."}, "notes": ["The remaining notes are on the crystal's structure and ground state.", "The gap of a halide in r²SCAN is typically 25 to 35% too narrow, by our tests."], "structure": {"cell": {"a": 8.936}, "sites": [["Ba", "4a", 0, 0, 0], ["Ti", "4b", 0.5, 0.5, 0.5], ["F", "24e", 0.2905, 0, 0]], "relaxed_in": "r²SCAN", "starting_structure": "a calculated one from the Alexandria database"}, "values": {"gap_slope_with_pressure_meV_per_GPa": 50.2, "gap_slope_with_log_volume_eV": -2.23, "least_direct_gap_slope_with_log_volume_eV": -2.22, "hydrostatic_bulk_modulus_GPa": 44.4}, "ground_state": {"method": "r²SCAN", "program": "dft", "energy_above_hull_meV_per_atom": 71, "band_gap_eV": 5.54, "magnetic_order": "none"}, "notes_on_the_results": {"notes": ["With 2% less and more volume (steps of 0.02 in ln V), and the shape and atoms relaxed, the pressure changes by +0.94 and −0.84 GPa, which is a bulk modulus of 44.4 GPa.", "The r²SCAN gap changes by +46 meV when squeezed and by −43 meV when stretched, so dE/d ln V is −2.23 eV and dE/dP is 50.2 meV per GPa.", "The gap stays direct, so the least direct gap has nearly the same slope.", "The remaining notes are on the crystal's structure and ground state.", "The crystal lies 71 meV per atom above another structure of this formula, one from the Materials Project in space group R-3m."]}, "run_times": {"this_property": ["r²SCAN relaxation in a fixed cell, 3 runs (8 atoms, 6×6×6 k-mesh): from 7 s (1 step) to 12 s (3 steps) on 4 vCPUs (AMD EPYC), summing to 29 s.", "r²SCAN single point with band energies, 3 runs (8 atoms, 4×4×4 k-mesh, bands at 22 k-points): 7 s each on 4 vCPUs (AMD EPYC), summing to 21 s.", "Together these used 3.3 vCPU-minutes."]}}